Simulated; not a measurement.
{"formula": "TaPdPtCu", "space_group": "I-4m2", "property": "relaxed structure and formation energy", "method": {"name": "r²SCAN", "program": "dft", "known_error": "On alloys and other crystals with few anions or none in our tests, it missed measured formation enthalpies by 0.05 eV per atom and volumes by 1.5% on average. Its competing phases and elements may have used any of our builds. Put on one zero, their energies agreed within 0.13 meV per atom in nine of ten, but about one magnetic run in fifty ended in another state."}, "notes": ["A learned potential took the relaxation's first steps, and DFT finished it. No distortion of lower symmetry was looked for, except any that an order of spins or orbitals brings, so the crystal may be unstable against one.", "The values with spin–orbit coupling rest on a further run, with no atom moved. All the others leave it out.", "The hull is built from a list of measured and predicted phases of these elements, in the same method. Most of those were relaxed by a learned potential and then loosely by DFT, which in a few left the potential's cell as it was.", "In our tests the cohesive energies of 22 transition metals missed by 0.4 eV per atom on average, and a compound carries its elements' errors in proportion.", "The states at the Fermi level are averaged over about 0.1 eV.", "The formation energy is relative to bcc Ta, fcc Pd (ferromagnetic in r²SCAN, unlike the real metal; the moments lower that metal by about 10 meV per Pd atom), fcc Pt and fcc Cu.", "Our list of phases has no other structure of this formula, so none was compared."], "structure": {"cell": {"a": 3.899, "c": 7.704}, "sites": [["Ta", "2a", 0, 0, 0], ["Pd", "2c", 0, 0.5, 0.25], ["Pt", "2d", 0, 0.5, 0.75], ["Cu", "2b", 0, 0, 0.5]], "relaxed_in": "r²SCAN", "before_relaxation": {"source": "a calculated one from the Alexandria database", "space_group": "I-4m2", "cell": {"a": 3.933, "c": 7.781}, "sites": [["Ta", "2a", 0, 0, 0], ["Pd", "2c", 0, 0.5, 0.25], ["Pt", "2d", 0, 0.5, 0.75], ["Cu", "2b", 0, 0, 0.5]]}}, "values": {"formation_energy_eV_per_atom": -0.482, "energy_above_hull_meV_per_atom": 16, "cohesive_energy_eV_per_atom": 5.89, "band_gap_eV": 0.0, "states_at_fermi_level_per_eV_per_atom": 0.37, "unenhanced_sommerfeld_coefficient_mJ_per_K2_per_mol_of_atoms": 0.87, "density_g_per_cm3": 15.48, "volume_Å3_per_atom": 14.64, "magnetic_order": "none", "formation_energy_with_spin_orbit_eV_per_atom": -0.481, "band_gap_with_spin_orbit_eV": 0.0, "states_at_fermi_level_with_spin_orbit_per_eV_per_atom": 0.37, "dimensions_of_bonding": 3, "is_polar": false, "nearest_neighbours_Å": {"Pd–Cu": 2.74, "Ta–Pd": 2.74, "Ta–Pt": 2.74}, "neighbours": {"Ta": "4 Pd at 2.74 Å, 4 Pt at 2.74 Å and 4 Cu at 2.76 Å [cuboctahedron]", "Pd": "4 Ta at 2.74 Å, 4 Cu at 2.74 Å and 4 Pt at 2.76 Å [cuboctahedron]", "Pt": "4 Ta at 2.74 Å, 4 Cu at 2.74 Å and 4 Pd at 2.76 Å [cuboctahedron]", "Cu": "4 Pd at 2.74 Å, 4 Pt at 2.74 Å and 4 Ta at 2.76 Å [cuboctahedron]"}, "shortest_distances_of_other_pairs_Å": {"Ta–Ta": 3.9, "Pd–Pd": 3.9, "Pt–Pt": 3.9, "Cu–Cu": 3.9}, "lowest_mixture_of_other_formulas": [{"formula": "TaPdPt", "space_group": "Ama2", "share_of_atoms": 0.75, "formation_energy_eV_per_atom": -0.664, "structure_is_by_analogy": true}, {"formula": "Cu", "share_of_atoms": 0.25}], "energy_above_that_mixture_meV_per_atom": 16}, "notes_on_the_results": {"notes": ["No lower state came from starting with parallel or opposed spins."]}, "run_times": {"relaxation_and_ground_state": ["The learned potential PET-MAD, first guess at the structure, which DFT may not use (4 atoms): 12 s on 4 vCPUs (Intel Xeon).", "r²SCAN single point, 8 runs: from 7 s (4 atoms, 600 k-points, light settings) to 29 s (8 atoms, 300 k-points, spin-polarised, light settings) on 4 vCPUs (AMD EPYC), summing to 2.2 min.", "r²SCAN relaxation (4 atoms, 600 k-points, 4 steps): 12 s on 4 vCPUs (AMD EPYC).", "r²SCAN relaxation (4 atoms, 3,456 k-points, 4 steps): 17 s on 16 vCPUs (AMD EPYC).", "r²SCAN single point with band energies (4 atoms, 800 k-points, bands at 301 k-points): 20 s on 4 vCPUs (AMD EPYC).", "r²SCAN single point with density of states (4 atoms, 15×15×15 k-mesh): 24 s on 4 vCPUs (AMD EPYC).", "r²SCAN+SOC single point with density of states (4 atoms, 15×15×15 k-mesh): 28 s on 16 vCPUs (AMD EPYC).", "Together these used 25 vCPU-minutes."]}}